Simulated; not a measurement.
{"formula": "CoBiSb", "space_group": "Pmn2_1", "property": "orbital make-up of the electronic states", "method": {"name": "r²SCAN, with Löwdin's projections of the states", "program": "our DFT code", "known_error": "In our tests on 61 crystals, our DFT code and VASP agreed within 0.05 eV on a centre and 1 point on a share nine times in ten, but another choice of orbitals often changes a share by 10 to 60% of itself, and typically moves a centre by 0.1 eV, or by 0.3 for an early metal's d and 0.7 for a metal's p."}, "notes": ["Our DFT code projects the states on free atoms' orbitals, made orthogonal by Löwdin's method, and our own script averages over energy, so counts and shares are approximate.", "A shell's centre is the mean energy of the middle 80% of its filled states, over all its element's atoms, and its marks are the means around their 10% and 90% points. Its count includes its share of the bonds, so a formally empty shell has one too.", "Energies are from the Fermi level, and states are counted down to −12 eV, or −17 for Bi 6s, Bi 6p, Sb 5s and Sb 5p. A shell may have gaps between its marks, so its centre is a mean and needn't be a level. Weight in a distant band can pull a mark far out, and the centre too.", "Densities of states are of both spins, and are converged to about 5%, except beside narrow peaks and in dips. Those at the Fermi level are averaged over about 0.1 eV, so beside a steep edge they take in its tail.", "The rest of the states lies in shells that aren't named, such as most elements' outer s, or in no orbital, as between the atoms. Most metals' empty p shells aren't projected on, so their neighbours' counts and shares take in part of that weight.", "These states are calculated without spin–orbit coupling, which would split Bi 6p and Sb 5p.", "The remaining notes are on the crystal's structure and ground state.", "r²SCAN puts the magnetic metals Cr, Fe and Co too low in energy beside many of their compounds, so one that has been made can seem unstable, most of all where that element is among its competing phases."], "structure": {"cell": {"a": 3.489, "b": 5.664, "c": 6.52}, "sites": [["Co", "2a", 0, 0.2325, 0], ["Bi", "2a", 0, 0.4529, 0.358], ["Sb", "2a", 0, 0.0433, 0.6469]], "relaxed_in": "r²SCAN", "starting_structure": "a calculated one from the Alexandria database"}, "values": {"filled_shells": {"Co 3d": {"electrons_per_atom": 8.1, "centre_eV": -1.47, "lower_mark_eV": -2.9, "upper_mark_eV": -0.6}, "Bi 6s": {"electrons_per_atom": 1.8, "centre_eV": -10.99, "lower_mark_eV": -12.6, "upper_mark_eV": -6.5}, "Bi 6p": {"electrons_per_atom": 3.2, "centre_eV": -2.98, "lower_mark_eV": -6.9, "upper_mark_eV": -0.7}, "Sb 5s": {"electrons_per_atom": 1.7, "centre_eV": -9.27, "lower_mark_eV": -11.4, "upper_mark_eV": -5.4}, "Sb 5p": {"electrons_per_atom": 3.3, "centre_eV": -3.09, "lower_mark_eV": -6.5, "upper_mark_eV": -0.9}}, "states_at_the_fermi_level_per_eV_per_atom": 0.33, "mean_states_per_eV_per_atom_in_ranges_from_the_fermi_level": {"−1.5 to 0 eV": 1.33, "−0.3 to 0 eV": 0.48, "0 to 0.3 eV": 0.26, "0 to 1.5 eV": 0.44}, "shares_at_the_fermi_level_percent": {"Co 3d": 49, "Bi 6p": 24, "Sb 5p": 19, "Sb 5s": 2, "Bi 6s": 2, "the rest": 4}, "states_at_the_fermi_level_per_eV_per_atom_of_its_element": {"Co 3d": 0.49, "Bi 6s": 0.017, "Bi 6p": 0.24, "Sb 5s": 0.019, "Sb 5p": 0.19}}, "ground_state": {"method": "r²SCAN", "program": "our DFT code", "energy_above_hull_meV_per_atom": 136, "magnetic_order": "none"}, "notes_on_the_results": {"notes": ["Within 1.5 eV of the Fermi level the density of states, per eV and atom and averaged over about 0.1 eV, is highest (2.35) at −1.25 eV. It stays above half of that from −2.43 to −1.02 eV, which reaches beyond those 1.5 eV. Within 1.5 eV of the Fermi level it is lowest (0.24) at +0.30 eV."]}, "run_times": {"this_property": ["Our DFT code, r²SCAN single point with density of states (6 atoms, 420 k-points, 2,280-point k-mesh for the density of states): 57 s on 16 vCPUs (Intel Xeon)."]}}